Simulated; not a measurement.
{"formula": "Li2Ag4P6O18·2H2O", "space_group": "P-1", "property": "surface energy and band edges", "of": {"face": "(0 0 1)", "termination": "O, with AgO at 0.59 Å beneath it as cut"}, "method": {"name": "r²SCAN on a slab", "program": "dft"}, "notes": ["The cut breaks 7.3 Ag–O (2.31 to 2.56 Å) and 3.6 Li–O (1.90 Å) bonds per nm², for the two new faces together.", "The slab is bare and stoichiometric. A learned potential (PET-OMat) chose its cut and starting positions, from which r²SCAN relaxed it, with its middle held.", "The remaining notes are on the crystal's structure and ground state.", "r²SCAN puts Cu's and Ag's filled d levels too high, so such a compound's gap is typically 0.8 to 1.5 eV too narrow, and can close."], "caution": "Some of these results are doubtful; see the notes after them.", "structure": {"cell": {"a": 7.591, "b": 7.606, "c": 8.398, "alpha": 72.83, "beta": 74.16, "gamma": 71.95}, "sites": [["Li", "2i", 0.0925, 0.2916, 0.334], ["Ag", "2i", 0.3459, 0.5638, 0.4027], ["Ag", "2i", 0.419, 0.3012, 0.9851], ["H", "2i", 0.2259, 0.0144, 0.1746], ["H", "2i", 0.3783, 0.9953, 0.2673], ["P", "2i", 0.0999, 0.7131, 0.0938], ["P", "2i", 0.2607, 0.7581, 0.7319], ["P", "2i", 0.2635, 0.1731, 0.6726], ["O", "2i", 0.0969, 0.789, 0.8941], ["O", "2i", 0.1121, 0.1709, 0.8475], ["O", "2i", 0.1192, 0.505, 0.1467], ["O", "2i", 0.17, 0.7319, 0.6066], ["O", "2i", 0.1755, 0.2966, 0.5267], ["O", "2i", 0.237, 0.7899, 0.1356], ["O", "2i", 0.2749, 0.0919, 0.2183], ["O", "2i", 0.3196, 0.955, 0.6623], ["O", "2i", 0.43, 0.6105, 0.7867], ["O", "2i", 0.4351, 0.2085, 0.6994]], "relaxed_in": "r²SCAN", "starting_structure": "a calculated one from the Materials Project", "slab": {"atoms": 108, "thickness_A": 23.6, "surface_cell": {"a": 7.61, "b": 7.59, "gamma": 108.1}}}, "values": {"surface_energy_J_per_m2": null, "ionisation_energy_eV": null, "electron_affinity_eV": null}, "ground_state": {"method": "r²SCAN", "program": "dft", "energy_above_hull_meV_per_atom": 15, "magnetic_order": "none"}, "notes_on_the_results": {"notes": ["More than 3.5 Å below the face, neighbouring atoms move 0.5 Å against each other as the slab relaxes, so it may no longer be a piece of this crystal. So its figures are unreliable, and none is given as a value."], "on_the_method": {"known_error": "None applies, since it gives no value."}}, "run_times": {"this_property": ["The learned potential PET-OMat, first guess at the structure, which DFT may not use (36 atoms): 21 s on 4 vCPUs (AMD EPYC).", "The learned potential PET-OMat, screening and relaxations of candidate slabs, 4 runs: from 4.0 min (at most 128 atoms, 1 face) to 14 min (at most 128 atoms, 13 faces) on 16 vCPUs, summing to 32 min.", "r²SCAN relaxation in a fixed cell, 6 runs (cell with vacuum): from 77 s (72 atoms, 6 k-points, 11 steps) to 1.8 min (108 atoms, 6 k-points, 10 steps) on 16 vCPUs (Intel Xeon), summing to 9.3 min.", "r²SCAN single point, 11 runs: from 12 s (36 atoms, 45 k-points) to 58 s (108 atoms, 9 k-points, cell with vacuum) on 16 vCPUs, summing to 5.5 min.", "r²SCAN single point with band energies, 4 runs: from 10 s (36 atoms, 3×3×3 k-mesh, bands at 1 k-point) to 2.3 min (108 atoms, 9 k-points, bands at 20 k-points, cell with vacuum) on 16 vCPUs (Intel Xeon), summing to 5.2 min.", "HSE06 single point with band energies (36 atoms, 3×3×3 k-mesh, bands at 3 k-points): 42 s on 32 vCPUs (Intel Xeon).", "HSE06 single point, 2 runs (72 atoms, 4 k-points, cell with vacuum): 47 s to 1.8 min each on 16 vCPUs (Intel Xeon).", "Together these used 15 vCPU-hours.", "These runs were for 3 cuts of its faces together."]}}